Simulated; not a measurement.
{"formula": "Sc2CS", "space_group": "P6_3/mmc", "property": "Bader charges", "method": {"name": "r²SCAN, with Bader's analysis of the density", "program": "our DFT code", "known_error": "In our tests on over 100 crystals, our DFT code's and VASP's mean charges of an element differed by 0.01 e in the median, and by about 0.3 e at most, in perchlorates, where our DFT code's match a calculation with all the electrons."}, "notes": ["A Bader charge is not an oxidation state: in a salt it's usually smaller, and in an alloy it also counts how the atoms share the space.", "Our own script averages the atoms' charges, and gives any maximum of the density on a bond between two like atoms of a non-metal or metalloid to those atoms.", "Electrons between the atoms, as in an electride, count as an atom's unless the density has a maximum there."], "caution": "The crystal's structure or ground state is in some doubt; see the notes after the results.", "values": {"mean_charges_e": {"Sc": 1.78, "C": -2.17, "S": -1.39}, "mean_basin_volumes_Å3": {"Sc": 9.8, "C": 18.2, "S": 23.6}}, "structure": {"cell": {"a": 3.448, "c": 11.925}, "sites": [["Sc", "4f", "1/3", "2/3", 0.6024], ["C", "2a", 0, 0, 0], ["S", "2c", "1/3", "2/3", 0.25]], "relaxed_in": "r²SCAN", "starting_structure": "a calculated one from the Open Quantum Materials Database"}, "ground_state": {"method": "r²SCAN", "program": "our DFT code", "energy_above_hull_meV_per_atom": 7, "magnetic_order": "none"}, "notes_on_the_results": {"notes": ["The remaining notes are on the crystal's structure and ground state.", "The crystal lies 7 meV per atom above another structure of this formula, one from Alexandria in space group R-3m.", "The ground state's bands, in r²SCAN, touch or overlap only slightly, and that functional can close a real gap."]}, "run_times": {"this_property": ["Our DFT code, r²SCAN single point with Bader charges (8 atoms, 980 k-points): 12 s on 4 vCPUs (AMD EPYC)."]}}